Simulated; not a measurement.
{"formula": "Na2MnScSe4", "space_group": "P2/m", "property": "relaxed structure and formation energy", "method": {"name": "r²SCAN", "program": "dft", "known_error": "On magnetic metals in our tests, it missed measured formation enthalpies by 0.08 eV per atom and volumes by 2% on average. Its competing phases and elements may have used any of our builds. Put on one zero, their energies agreed within 0.13 meV per atom in nine of ten, but about one magnetic run in fifty ended in another state."}, "notes": ["A learned potential took the relaxation's first steps, and DFT finished it. No distortion of lower symmetry was looked for, except any that an order of spins or orbitals brings, so the crystal may be unstable against one.", "The hull is built from a list of measured and predicted phases of these elements, in the same method. Most of those were relaxed by a learned potential and then loosely by DFT, which in a few left the potential's cell as it was.", "In our tests the cohesive energies of 22 transition metals missed by 0.4 eV per atom on average, and a compound carries its elements' errors in proportion.", "The states at the Fermi level are averaged over about 0.1 eV.", "A label such as Na1 counts that element's sites, in the structure's order.", "Our list of phases has no other structure of this formula, so none was compared.", "Without a U, r²SCAN can turn an insulating sulfide or selenide with moments into a metal, as r²SCAN did GaV₄S₈ in our tests, though most such metals had no gap in HSE06 either.", "r²SCAN can give a metal moments that are too large, or that the real one lacks, and can choose the wrong order."], "values": {"formation_energy_eV_per_atom": -1.408, "energy_above_hull_meV_per_atom": 17, "cohesive_energy_eV_per_atom": 3.85, "band_gap_eV": 0.0, "states_at_fermi_level_per_eV_per_atom": 0.19, "unenhanced_sommerfeld_coefficient_mJ_per_K2_per_mol_of_atoms": 0.46, "density_g_per_cm3": 4.31, "volume_Å3_per_atom": 22.23, "magnetic_order": "ferromagnetic", "kind_of_order_is_decided_in_this_method": true, "net_moment_μB_per_formula_unit": 4.0, "dimensions_of_bonding": 3, "is_polar": false, "nearest_neighbours_Å": {"Mn–Se": 2.6, "Sc–Se": 2.69, "Na–Se": 2.94}, "neighbours": {"Na1": "6 Se (2 at 2.94 and 4 at 2.96 Å) [NaSe₆ octahedron, angles 79 to 101°]", "Na2": "6 Se (4 at 3.00 and 2 at 3.01 Å) [NaSe₆ octahedron, angles 81 to 99°]", "Mn": "6 Se (2 at 2.60 and 4 at 2.66 Å) [MnSe₆ octahedron, angles 86 to 94°]", "Sc": "6 Se (2 at 2.69 and 4 at 2.71 Å) [ScSe₆ octahedron, angles 86 to 94°]", "Se1": "2 Mn at 2.66 Å, 1 Sc at 2.69 Å and 3 Na (1 at 2.94 and 2 at 3.00 Å)", "Se2": "1 Mn at 2.60 Å, 2 Sc at 2.71 Å and 3 Na (2 at 2.96 and 1 at 3.01 Å)"}, "shortest_distances_of_other_pairs_Å": {"Na–Na": 3.85, "Mn–Sc": 3.85, "Mn–Mn": 3.88, "Sc–Sc": 3.88}, "lowest_mixture_of_other_formulas": [{"formula": "NaMnSe2", "space_group": "R-3m", "share_of_atoms": 0.5, "formation_energy_eV_per_atom": -1.007, "structure_is_by_analogy": true}, {"formula": "NaScSe2", "space_group": "R-3m", "share_of_atoms": 0.5, "formation_energy_eV_per_atom": -1.843, "structure_is_by_analogy": true}], "energy_above_that_mixture_meV_per_atom": 17}, "structure": {"cell": {"a": 6.648, "b": 3.884, "c": 7.23, "beta": 107.66}, "sites": [["Na", "1a", 0, 0, 0], ["Na", "1e", 0.5, 0.5, 0], ["Mn", "1f", 0, 0.5, 0.5], ["Sc", "1g", 0.5, 0, 0.5], ["Se", "2m", 0.2326, 0, 0.7136], ["Se", "2n", 0.2517, 0.5, 0.2853]], "relaxed_in": "r²SCAN", "before_relaxation": {"source": "a calculated one from the Alexandria database", "space_group": "P2/m", "cell": {"a": 6.656, "b": 3.896, "c": 7.303, "beta": 107.59}, "sites": [["Na", "1a", 0, 0, 0], ["Na", "1e", 0.5, 0.5, 0], ["Mn", "1f", 0, 0.5, 0.5], ["Sc", "1g", 0.5, 0, 0.5], ["Se", "2m", 0.2296, 0, 0.7105], ["Se", "2n", 0.2504, 0.5, 0.2874]]}}, "notes_on_the_results": {"notes": ["Through its 6 Se, Na1 shares edges with 6 Na, 4 Mn and 2 Sc, and corners with 6 Sc. Through its 6 Se, Na2 shares edges with 6 Na, 2 Mn and 4 Sc, and corners with 6 Mn. Through its 6 Se, Mn shares edges with 6 Na, 2 Mn and 4 Sc, and corners with 6 Na. Through its 6 Se, Sc shares edges with 6 Na, 4 Mn and 2 Sc, and corners with 6 Na.", "The formation energy is relative to bcc Na, antiferromagnetic δ-Mn (lower in r²SCAN than its usual form), hcp Sc (ferromagnetic in r²SCAN, unlike the real metal; the moments lower that metal by about 40 meV per Sc atom) and trigonal Se.", "It has no gap, as the valence and conduction bands overlap, by at least 0.53 eV."]}, "run_times": {"relaxation_and_ground_state": ["The learned potential PET-OMat, first guess at the structure, which DFT may not use (8 atoms): 9 s on 4 vCPUs (AMD EPYC).", "r²SCAN single point (8 atoms, 54 k-points, spin-polarised): 25 s on 4 vCPUs (Intel Xeon).", "r²SCAN single point, 19 runs (spin-polarised): from 6 s (8 atoms, 240 k-points, light settings) to 49 s (32 atoms, 140 k-points) on 16 vCPUs, summing to 5.8 min.", "r²SCAN relaxation, 2 runs (spin-polarised): 31 s (8 atoms, 210 k-points, 6 steps) and 51 s (16 atoms, 280 k-points, 4 steps) on 16 vCPUs (Intel Xeon).", "r²SCAN single point with band energies, 4 runs (8 atoms, 560 k-points, spin-polarised): from 23 s (bands at 59 k-points) to 47 s (bands at 60 k-points) on 16 vCPUs (Intel Xeon), summing to 2.3 min.", "Together these used 2.6 vCPU-hours."]}}